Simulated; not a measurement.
{"formula": "Sc2Ge3", "space_group": "Immm", "property": "electron–phonon coupling and superconductivity", "method": {"name": "An attempt at harmonic phonons and their coupling to the electrons by linear response in r²SCAN, without spin–orbit coupling", "program": "dft", "known_error": "In our tests, several metals that have been made had an imaginary phonon in PBEsol, and of the 48 that didn't, three had one in r²SCAN."}, "values": {"electron_phonon_coupling_lambda": null, "superconducting_temperature_K": null}, "structure": {"cell": {"a": 3.837, "b": 6.293, "c": 7.821}, "sites": [["Sc", "4i", 0, 0, 0.273], ["Ge", "2b", 0, 0.5, 0.5], ["Ge", "4g", 0, 0.3018, 0]], "relaxed_in": "r²SCAN", "starting_structure": "a calculated one from the Alexandria database"}, "ground_state": {"method": "r²SCAN", "program": "dft", "energy_above_hull_meV_per_atom": 54, "magnetic_order": "none"}, "notes_on_the_results": {"notes": ["No value is given. In r²SCAN it has an imaginary harmonic phonon, of 3.9i meV at q = (0.33, 0, 1) in the reciprocal axes of the cell that is given. The crystal may distort, or be held by its atoms' own motion, or the functional may be wrong. A mode this small can also come from too few k-points. In that phonon, Ge has 95% of the atoms' mean square displacement. That displacement is 71% along b and 29% along a. Of the mean square motion between Ge and its nearest neighbours (Ge and Sc), 6% is along the bonds and the rest across them."]}, "run_times": {"this_property": ["r²SCAN single point, 2 runs (5 atoms): 4 s (96 k-points) and 8 s (1,215 k-points) on 4 vCPUs.", "r²SCAN relaxation (5 atoms, 432 k-points, 4 steps): 13 s on 4 vCPUs (Intel Xeon Platinum 8488C).", "r²SCAN DFPT electron–phonon coupling with its ground state, Boltzmann resistivity and Eliashberg equations, stopped early after an imaginary phonon (5 atoms, 9×9×9 k-mesh, 3×3×3 q-mesh): 49 s on 60 vCPUs (AMD EPYC).", "Together these used 51 vCPU-minutes."]}}